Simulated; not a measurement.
{"formula": "La2CoCrO6", "space_group": "R-3", "property": "band gap", "method": {"name": "HSE06, without phonons or spin–orbit coupling", "program": "dft", "known_error": "In our tests on 44 magnetic insulators of 3d metals, HSE06 missed the measured gap, mostly an edge of absorption, by 0.7 eV on average, and was usually too wide."}, "notes": ["If this gap lies between the filled and the empty d levels of Co, HSE06 may overstate it, since in pyrite it sets such levels over 1 eV farther apart than GW does (Zhang and Jiang, 2021, Front. Chem. 9, 747972).", "Excitations within a partly filled d shell can absorb light far below this gap.", "Coordinates of k are in the reciprocal axes of the conventional cell.", "The remaining notes are on the crystal's structure and ground state.", "r²SCAN+U can choose the wrong magnetic order, or give one to a crystal that really has none."], "structure": {"cell": {"a": 5.486, "c": 13.17}, "sites": [["La", "6c", 0, 0, 0.2494], ["Co", "3a", 0, 0, 0], ["Cr", "3b", 0, 0, 0.5], ["O", "18f", 0.0043, 0.444, 0.7493]], "relaxed_in": "r²SCAN+U (U = 2.3 eV on Co and 1 eV on Cr)", "starting_structure": "a calculated one from the Alexandria database"}, "values": {"band_gap_eV": 3.01, "gap_type": "direct", "valence_top_at": "zone-boundary point k = (0, 0.5, 1)", "conduction_bottom_at": "zone-boundary point k = (0, 0.5, 1)", "least_direct_gap_eV": 3.01, "sizes_of_the_largest_moments_within_atomic_spheres_μB": {"Cr": 2.41}}, "ground_state": {"method": "r²SCAN+U", "program": "dft", "energy_above_hull_meV_per_atom": 0, "band_gap_eV": 1.65, "magnetic_order": "ferromagnetic"}, "notes_on_the_results": {"notes": ["Both edges belong to the majority spin."]}, "run_times": {"this_property": ["HSE06 single point (10 atoms, 4×4×4 k-mesh, spin-polarised): 28 s on 16 vCPUs (AMD EPYC)."]}}